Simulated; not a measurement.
{"formula": "RbTbZnTe3", "space_group": "Cmcm", "property": "electronic permittivity and Born charges", "method": {"name": "HSE06 perturbation theory, with the ions held, on the structure from r²SCAN+rVV10", "program": "our DFT code", "known_error": "In our tests of HSE06 on 19 crystals without moments, the electronic permittivity was typically 2% from the measured one, and at worst 35% too low, but no tested crystal had 4f in the core."}, "notes": ["The structure's stability wasn't tested in HSE06.", "The values leave out spin–orbit coupling.", "The remaining notes are on the crystal's structure and ground state.", "Tb is calculated as trivalent, with its 4f electrons held in the core, so their moment and levels are left out. Its PAW file is pslibrary's, regenerated with an added f projector that was set by agreement with VASP.", "The gap in r²SCAN+rVV10 is typically 20 to 30% too narrow, by our tests.", "With spin–orbit coupling a gap in r²SCAN+rVV10 is usually too narrow, so it needn't be nearer the real one than the gap without.", "The ground state's values with spin–orbit coupling are our DFT code's without it, plus the changes that VASP finds in r²SCAN, since our DFT code can't add it with our PAW files that hold 4f electrons in the core."], "caution": "Some of these results are doubtful; see the notes after them.", "values": {"electronic_permittivity": null, "refractive_index": null, "principal_refractive_indices": null, "birefringence": null, "reflectance_below_the_gap": null, "electronic_polarisability_Å3_per_formula_unit": null, "electronic_permittivity_tensor": null, "born_charges_e": null}, "structure": {"cell": {"a": 4.382, "b": 15.953, "c": 11.621}, "sites": [["Rb", "4c", 0, 0.2527, 0.25], ["Tb", "4a", 0, 0, 0], ["Zn", "4c", 0, 0.5388, 0.25], ["Te", "4c", 0, 0.9356, 0.25], ["Te", "8f", 0, 0.3711, 0.56]], "relaxed_in": "r²SCAN+rVV10", "starting_structure": "a calculated one from the Open Quantum Materials Database"}, "ground_state": {"method": "r²SCAN+rVV10", "program": "our DFT code", "energy_above_hull_meV_per_atom": 0, "magnetic_order_without_4f_moments": "none"}, "notes_on_the_results": {"notes": ["The numbers that follow are only as calculated, and are too unsure to count as results. The response to a field didn't converge with the k-points of our usual mesh, and a run on a finer one gave no result.", "Electronic permittivity ε∞, with the ions held: 6.28 along a, 4.63 along b and 6.36 along c, with a mean of 5.76. Well below the gap and above the vibrations, the mean gives a refractive index of 2.399, and the birefringence is 0.371.", "Born charges in e, as means over directions: Rb +1.40 (principal values +1.12, +1.28 and +1.81), Tb +3.57 (principal values +1.63, +4.47 and +4.62), Zn +1.55 (principal values +0.75, +1.92 and +1.98), Te1 −2.25 (principal values −3.22, −2.34 and −1.19), Te2 −2.14 (principal values −2.62, −2.27 and −1.52).", "The remaining notes are on the crystal's structure and ground state.", "The ground state's band edges weren't searched for again with spin–orbit coupling, so its gap with that may be too wide."]}, "run_times": {"this_property": ["Our DFT code, HSE06 single point (12 atoms, 12 k-points): 58 s on 16 vCPUs (AMD EPYC).", "Our DFT code, HSE06 DFPT permittivity and Born charges with their ground state (12 atoms, 12 k-points): 19 min on 16 vCPUs (AMD EPYC).", "Our DFT code, r²SCAN DFPT permittivity and Born charges with their ground state (12 atoms, 12 k-points): 5.2 min on 4 vCPUs (AMD EPYC).", "Our DFT code, r²SCAN DFPT permittivity and Born charges with their ground state (12 atoms, 48 k-points, 768-point k-mesh for the field's response in a reduced basis): 8.2 min on 16 vCPUs (AMD EPYC).", "Our DFT code, HSE06 DFPT permittivity and Born charges with their ground state, unfinished (12 atoms, 81 k-points): 10 h on 32 vCPUs (AMD EPYC).", "Together these used 328 vCPU-hours."]}}